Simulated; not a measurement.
{"what": "The passage of one Cs atom through graphene with a 21.8° tilt boundary of pentagons and heptagons.", "series": ["Metals through graphene with a 21.8° tilt boundary of pentagons and heptagons (the metal changes)", "Cs through openings in graphene (the opening changes)"], "method": "Plane-wave PAW DFT in our DFT code, with a smooth cutoff about 390 eV, Gaussian smearing of 0.05 eV, a dipole correction and a search for lower electronic states at each minimum and top. Structures, and every value that names no other method, are from r²SCAN+rVV10 on a shifted 2×2 k-mesh, at its own lattice constant. The values of HSE06+rVV10, rev-vdW-DF2, RPBE are single points at those structures, and not their own minima or saddles. HSE06's rVV10 has our DFT code's own fitted damping. RPBE has no dispersion. Each value under energies includes the change that r²SCAN+rVV10 gave on a shifted 4×4 k-mesh. The periodic cell is neutral, with one guest, and the sheet free-standing, with no substrate, metal film or field. Energies are static, with no zero-point or thermal terms, and with collinear spin and no spin–orbit coupling.", "search": "The learned potential PET-MAD-S 1.6 proposed the structures: it dropped the atom on up to ten spots of each face (or of one, where they're alike) and put it at 16 random places in the sheet, all within 2.3 Å of the defect's middle, and relaxed 13 ways through, of which 2 had their minima relaxed in DFT. The minima and tops given here were then relaxed in r²SCAN+rVV10, with every atom free and the cell fixed, the tops by a climbing elastic band. The atom was also dropped into the widest channel in r²SCAN+rVV10 itself. The path is the lowest over all those hops, which may be joined through copies by symmetry. Hops that looked far lower than the highest weren't climbed. No path was tried on which the atom stays behind in place of one of the sheet's, so a lower route may exist. The landings and the path were chosen on the coarser k-mesh. In choosing the deepest minimum, one more within 0.15 eV of the lowest was also compared on the finer one.", "lab_check": "The barriers are unchecked, as we found no measured one for a metal's passage through a known opening. Against related measurements, mostly on supported sheets or bulk crystals, r²SCAN+rVV10 missed two of our marks. Taking a top under the free atom's energy plus 0.3 eV as passable, it gave 4 of 5 reported outcomes (3 of them inferred with DFT's help), but not the only one that was blocked, Au at bilayer silica. For K on graphene it gave a binding 46% (0.46 eV) stronger, and a height just over 7% lower, than those on graphite, against marks of 25% and 7%. It met our marks on 6 bond lengths in graphene's holes (1.2% off on average; 4 are EXAFS fits of N-doped carbon powders) and on adatoms' sites and magnetism (5 of 6 right, but not Co's site).", "known_errors": "The search can miss a lower path or minimum. A second one, with other random starts and twice the effort, moved 5 of 58 random cases' barriers by over 0.1 eV: one down by 0.4 eV (53%), and four up by 8 to 14%. Another learned potential led DFT to a barrier over 0.1 eV lower in 2 of 27 (by 4 to 5%), and to such a deeper minimum in 1 of 28 (by 7% of its binding). Cells about twice as large moved 10 barriers by 0.05 eV on average (1.5% of their mean, but 45% of the smallest), and their binding energies by up to 7%, though the cases that depend most on the k-mesh weren't among them. In 4 cases VASP, on the same structures, differed by up to 0.02 eV in the barrier (at most 8%) and up to 0.13 eV in the binding energy (29% of that one).", "definitions": "A minimum counts if the guest has pulled none of the sheet's atoms from its place and lies within 3.1 Å of the defect's axis, or else only where no other was found. A landing is the lowest such one that an atom dropped from that side relaxed into, which can lie within the sheet, or at which the proposed paths stopped at over 0.5 Å from the middle on that side, if the way from there has the same top. A barrier is the path's top over that landing, so it leaves out the energy to get away again afterwards. The binding energy is the free atom's and the empty sheet's, less that of the deepest minimum that counts, which needn't lie on the path. A height is over the sheet's middle plane, as that lies about the atom. The solid metal is bcc Cs.", "empty_sheet": {"cell": "C96", "unstrained_lattice_constant_A": 2.455, "faces_are_alike": true, "widest_straight_channel_radius_to_the_nuclei_A": 1.54, "buckling_A": 0.11, "cell_moment_muB": {"r²SCAN+rVV10": 0.0, "HSE06+rVV10": 0.0, "rev-vdW-DF2": 0.0, "RPBE": 0.0}, "work_function_of_the_upper_face_eV": 4.41, "about": "The cell holds two opposed boundaries, 9.7 Å apart, and its sides were relaxed before the guest came."}, "free_atom_moment_muB": {"r²SCAN+rVV10": 1.0, "HSE06+rVV10": 1.0, "rev-vdW-DF2": 1.0, "RPBE": 1.0}, "outcome": "In r²SCAN+rVV10 the cell's moment is 1 μB at the upper landing and 2 at the top, so the barrier assumes that the spin changes freely on the way.", "energies": {"barrier_from_above_eV": {"r²SCAN+rVV10": 16.08, "HSE06+rVV10": 16.66, "rev-vdW-DF2": 15.44, "RPBE": 15.15}, "binding_energy_eV": {"r²SCAN+rVV10": 2.22, "HSE06+rVV10": 2.17, "rev-vdW-DF2": 2.01, "RPBE": 1.59}, "top_over_the_free_atom_eV": {"r²SCAN+rVV10": 13.86, "HSE06+rVV10": 14.49, "rev-vdW-DF2": 13.44, "RPBE": 13.56}, "deepest_minimum_over_the_solid_metal_eV": {"r²SCAN+rVV10": -1.44}, "top_over_the_solid_metal_eV": {"r²SCAN+rVV10": 14.64}, "deepest_minimum_over_an_adatom_on_the_perfect_sheet_eV": {"r²SCAN+rVV10": -0.48, "HSE06+rVV10": -0.52, "rev-vdW-DF2": -0.48, "RPBE": -0.5}, "top_over_an_adatom_on_the_perfect_sheet_eV": {"r²SCAN+rVV10": 15.61, "HSE06+rVV10": 16.14, "rev-vdW-DF2": 14.97, "RPBE": 14.65}}, "agreement": {"barrier_from_above": "The 4 functionals span 1.51 eV (9% of r²SCAN+rVV10's value), and agree on the sign.", "binding_energy": "The 4 functionals span 0.63 eV (28% of r²SCAN+rVV10's value), and agree on the sign.", "top_over_the_free_atom": "The 4 functionals span 1.05 eV (8% of r²SCAN+rVV10's value), and agree on the sign."}, "rates": {"about": "log₁₀ of the passages a second of an atom at the upper landing, by Arrhenius's law with an assumed, and not calculated, attempt frequency of 10¹³ per second. It leaves out getting away on the far side, and the atom's leaving by easier ways.", "at_100_C": {"r²SCAN+rVV10": -204.2, "HSE06+rVV10": -212.0, "rev-vdW-DF2": -195.5, "RPBE": -191.6, "spread_in_decades": 20.4}, "at_400_C": {"r²SCAN+rVV10": -107.4, "HSE06+rVV10": -111.7, "rev-vdW-DF2": -102.6, "RPBE": -100.4, "spread_in_decades": 11.3}}, "landing_from_above": {"height_A": 2.87, "nearest_neighbours_A": {"C": [3.11, 3.13, 3.15, 3.23, 3.25]}, "guest_hirshfeld_moment_muB": 0.0, "guest_bader_charge_e": 0.9, "largest_move_of_a_sheet_atom_A": 0.46, "cell_moment_muB": {"r²SCAN+rVV10": 0.54, "HSE06+rVV10": 0.96, "rev-vdW-DF2": 0.0, "RPBE": 0.0}, "about_the_moments": "On so coarse a k-mesh a hybrid can give a sheet with little or no gap a false moment.", "work_function_of_the_upper_face_eV": 3.13}, "top_of_the_path": {"height_A": -0.02, "nearest_neighbours_A": {"C": [2.45, 2.45, 2.66, 2.72, 2.76, 2.79, 2.87, 2.9, 2.96, 3.2, 3.26, 3.34]}, "guest_hirshfeld_moment_muB": 0.28, "guest_bader_charge_e": 0.83, "sheet_bonds_opened": ["C–C from 1.49 to 4.34 Å", "C–C from 1.43 to 4.22 Å"], "largest_move_of_a_sheet_atom_A": 2.71, "cell_moment_muB": {"r²SCAN+rVV10": 2.06, "HSE06+rVV10": 2.01, "rev-vdW-DF2": 2.01, "RPBE": 2.02}, "about_the_moments": "On the finer k-mesh r²SCAN+rVV10 gives the cell 2.34 μB, so these moments, and the splitting of any levels, come partly from the coarser one.", "work_function_of_the_upper_face_eV": 4.34, "energy_of_bending_the_sheet_alone_eV": 14.22}, "path": {"about": "From above to below, in r²SCAN+rVV10, without the finer mesh. Energies count from the landing from above, and the images' include the smearing's entropy.", "steps": [{"minimum_eV": 0.0, "height_A": 2.87, "nearest_neighbours_A": {"C": [3.11, 3.13, 3.15, 3.23, 3.25]}}, {"hop": "not climbed, as it looked far lower than the highest"}, {"minimum_eV": 0.02, "height_A": 2.83, "nearest_neighbours_A": {"C": [3.19, 3.19, 3.32, 3.32, 3.33, 3.37, 3.37]}}, {"hop": "climbed", "top_eV": 16.08, "images_height_A": [2.83, 2.89, 2.75, -0.02, -2.7, -2.57, -2.83, -2.95, -2.83], "images_eV": [0.02, 0.55, 10.75, 16.08, 10.85, 3.34, 0.19, 0.13, 0.02], "images_cell_moment_muB": [0.6, 0.6, 2.7, 2.1, 2.9, 0.0, 0.6, 0.6, 0.6]}, {"minimum_eV": 0.02, "height_A": -2.83, "nearest_neighbours_A": {"C": [3.19, 3.19, 3.32, 3.32, 3.33, 3.37, 3.37]}}, {"hop": "not climbed, as it looked far lower than the highest"}, {"minimum_eV": 0.0, "height_A": -2.87, "nearest_neighbours_A": {"C": [3.11, 3.13, 3.15, 3.23, 3.25]}}], "crosses_this_far_from_the_axis_A": 0.9, "higher_paths_tops_eV": [17.03]}, "structures": {"about": "Cartesian positions in Å, from r²SCAN+rVV10, of the guest and of 24 of the sheet's atoms about its way.", "cell": [[13.051, 0.0, 0.0], [0.0, 19.346, 0.0], [0.0, 0.0, 14.0]], "empty": ["C -2.78 1.10 0.05", "C -1.43 0.72 0.05", "C 0.95 1.38 0.04", "C -0.44 1.71 0.04", "C 1.84 2.52 0.03", "C 1.38 3.87 0.01", "C -0.92 3.08 0.02", "C 3.74 -1.10 0.05", "C 3.26 2.38 0.04", "C 3.26 -2.38 0.04", "C -2.31 -3.41 0.02", "C 2.89 0.00 0.06", "C 1.50 0.00 0.05", "C 3.74 1.10 0.05", "C 1.84 -2.52 0.03", "C -0.44 -1.71 0.04", "C 0.95 -1.38 0.04", "C -0.92 -3.08 0.02", "C 0.00 -4.16 0.01", "C 1.38 -3.87 0.01", "C -1.43 -0.72 0.05", "C -3.64 0.00 0.06", "C -2.78 -1.10 0.05", "C -3.27 -2.38 0.04"], "landing_from_above": ["Cs -2.69 -0.04 2.56", "C -2.78 1.11 -0.37", "C -1.43 0.72 -0.33", "C 0.95 1.39 -0.15", "C -0.44 1.71 -0.19", "C 1.84 2.52 -0.09", "C 1.38 3.87 -0.03", "C -0.92 3.08 -0.11", "C 3.74 -1.11 -0.17", "C 3.26 2.38 -0.10", "C 3.26 -2.38 -0.11", "C -2.31 -3.41 -0.11", "C 2.89 0.00 -0.18", "C 1.50 0.00 -0.17", "C 3.74 1.11 -0.16", "C 1.84 -2.52 -0.10", "C -0.44 -1.71 -0.20", "C 0.95 -1.39 -0.15", "C -0.92 -3.08 -0.12", "C 0.00 -4.16 -0.03", "C 1.38 -3.87 -0.04", "C -1.43 -0.72 -0.33", "C -3.64 0.00 -0.40", "C -2.78 -1.11 -0.38", "C -3.27 -2.38 -0.22"], "top_of_the_path": ["Cs 0.82 -0.42 0.37", "C -2.84 1.12 -0.92", "C -1.48 0.75 -1.09", "C 0.89 1.75 -0.76", "C -0.50 1.83 -0.91", "C 1.81 2.58 -0.14", "C 1.34 3.93 -0.18", "C -1.00 3.16 -0.63", "C 4.00 -1.18 1.10", "C 3.19 2.31 0.33", "C 3.46 -2.46 0.97", "C -2.35 -3.41 -0.29", "C 3.25 -0.06 1.63", "C 2.37 -0.67 2.52", "C 3.75 1.10 0.88", "C 2.09 -2.77 1.41", "C -0.69 -1.86 -0.91", "C 1.87 -1.83 2.44", "C -0.95 -3.08 -0.28", "C 0.01 -4.08 0.24", "C 1.41 -3.86 0.68", "C -1.53 -0.76 -1.10", "C -3.71 0.01 -0.82", "C -2.89 -1.11 -0.90", "C -3.31 -2.37 -0.54"]}, "run_times": ["relaxation with r²SCAN+rVV10 in our DFT code (2 atoms): 4 s on 8 vCPUs (AMD EPYC).", "starting structures, relaxed by the learned potential PET-MAD-S 1.6 (96 atoms): 95 s on 4 vCPUs (AMD EPYC).", "relaxation with r²SCAN+rVV10 in our DFT code (96 atoms): 37 s on 16 vCPUs (AMD EPYC).", "r²SCAN+rVV10 relaxations in our DFT code, with searches for lower electronic states, 7 runs (96 to 97 atoms): 43 to 1,604 s each on 16 vCPUs (AMD EPYC, Intel Xeon).", "a search for resting places and paths, by the learned potential PET-MAD-S 1.6 (97 atoms): 1,079 s on 8 vCPUs (Intel Xeon).", "r²SCAN+rVV10 climbing elastic band in our DFT code, with a search for lower electronic states at its top, 2 runs (97 atoms): 3,194 to 6,997 s each on 16 vCPUs (AMD EPYC 9755, Intel Xeon).", "single points in our DFT code, with searches for lower electronic states, by r²SCAN+rVV10, rev-vdW-DF2, RPBE, 5 runs (1 to 97 atoms): 42 to 575 s each on 16 vCPUs (AMD EPYC, AMD EPYC 9755).", "HSE06+rVV10 single point in our DFT code, started from r²SCAN+rVV10's, with searches for lower electronic states, 2 runs (97 atoms): 581 to 685 s each on 16 vCPUs (AMD EPYC).", "single points in our DFT code, with searches for lower electronic states, by r²SCAN+rVV10 (96 atoms): 193 s on 16 vCPUs (Intel Xeon).", "HSE06+rVV10 single point in our DFT code, started from r²SCAN+rVV10's, with searches for lower electronic states, 2 runs (1 to 96 atoms): 11 to 28 s each on one H200.", "r²SCAN+rVV10 relaxation of the solid metal in our DFT code (1 atoms): 24 s on 8 vCPUs (AMD EPYC)."]}